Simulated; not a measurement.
{"formula": "RhPd12Ag3", "space_group": "P4/mmm", "property": "Bader charges", "method": {"name": "r²SCAN, with Bader's analysis of the density", "program": "our DFT code", "known_error": "In our tests on over 100 crystals, our DFT code's and VASP's mean charges of an element differed by 0.01 e in the median, and by about 0.3 e at most, in perchlorates, where our DFT code's match a calculation with all the electrons."}, "notes": ["A Bader charge is not an oxidation state: in a salt it's usually smaller, and in an alloy it also counts how the atoms share the space.", "Our own script averages the atoms' charges, and gives any maximum of the density on a bond between two like atoms of a non-metal or metalloid to those atoms.", "Electrons between the atoms, as in an electride, count as an atom's unless the density has a maximum there.", "The remaining notes are on the crystal's structure and ground state.", "r²SCAN can give a metal moments that are too large, or that the real one lacks, and can choose the wrong order."], "caution": "The crystal's structure or ground state is in some doubt; see the notes after the results.", "structure": {"cell": {"a": 3.937, "c": 15.781}, "sites": [["Rh", "1a", 0, 0, 0], ["Pd", "1c", 0.5, 0.5, 0], ["Pd", "1d", 0.5, 0.5, 0.5], ["Pd", "2h", 0.5, 0.5, 0.2475], ["Pd", "4i", 0, 0.5, 0.1207], ["Pd", "4i", 0, 0.5, 0.3739], ["Ag", "1b", 0, 0, 0.5], ["Ag", "2g", 0, 0, 0.248]], "relaxed_in": "r²SCAN", "starting_structure": "a calculated one from the Alexandria database"}, "values": {"mean_charges_e": {"Rh": 0.16, "Pd": -0.05, "Ag": 0.15}, "mean_basin_volumes_Å3": {"Rh": 14.8, "Pd": 15.4, "Ag": 14.9}}, "ground_state": {"method": "r²SCAN", "program": "our DFT code", "energy_above_hull_meV_per_atom": 27, "magnetic_order": "ferromagnetic"}, "notes_on_the_results": {"notes": ["The remaining notes are on the crystal's structure and ground state.", "The ground state leaves out spin–orbit coupling, which is strong on Rh, and can change or remove the moments, and with them the order and any gap."]}, "run_times": {"this_property": ["Our DFT code, r²SCAN single point with Bader charges (16 atoms, 1,152 k-points, spin-polarised): 62 s on 16 vCPUs (AMD EPYC)."]}}